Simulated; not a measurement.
{"formula": "CsK2AgCl4", "space_group": "Cmcm", "property": "electric field gradients and quadrupole couplings", "method": {"name": "r²SCAN+rVV10", "program": "dft", "known_error": "In our tests on 74 crystals, 83 quadrupole couplings of various elements lay typically 10% from the measured ones, and within 25% four times in five, though small ones can be far off."}, "notes": ["The gradients are for atoms at rest. Vzz is the tensor's principal value of largest size. A coupling is the size of eQVzz/h, for the isotope's tabulated quadrupole moment Q (Stone, IAEA, INDC(NDS)-0833, 2021). A site's number counts its element's sites in the structure's order.", "The remaining notes are on the crystal's structure and ground state.", "r²SCAN+rVV10 puts Cu's and Ag's filled d levels too high, so such a compound's gap is typically 1 to 2 eV too narrow, and can close."], "structure": {"cell": {"a": 4.437, "b": 15.002, "c": 15.053}, "sites": [["Cs", "4c", 0, 0.1145, 0.25], ["K", "8f", 0, 0.3703, 0.0515], ["Ag", "4c", 0, 0.8473, 0.25], ["Cl", "4a", 0, 0, 0], ["Cl", "4c", 0, 0.4364, 0.25], ["Cl", "8f", 0, 0.2617, 0.6189]], "relaxed_in": "r²SCAN+rVV10", "starting_structure": "a calculated one from the Alexandria database"}, "values": {"sites": {"Cs": {"Vzz_1e21_V_per_m2": -0.74, "asymmetry": 0.0, "isotope": "133Cs", "quadrupole_coupling_size_MHz": 0.061, "highest_NQR_line_MHz": 0.013}, "K": {"Vzz_1e21_V_per_m2": 0.68, "asymmetry": 0.29, "isotope": "39K", "quadrupole_coupling_size_MHz": 0.985, "highest_NQR_line_MHz": 0.499}, "Ag": {"Vzz_1e21_V_per_m2": -0.23, "asymmetry": 0.42}, "Cl1": {"Vzz_1e21_V_per_m2": 0.73, "asymmetry": 0.13, "Vzz_axis": "at 84° to its shortest bond (to K)", "isotope": "35Cl", "quadrupole_coupling_size_MHz": 1.45, "highest_NQR_line_MHz": 0.726}, "Cl2": {"Vzz_1e21_V_per_m2": 7.44, "asymmetry": 0.67, "Vzz_axis": "along a", "isotope": "35Cl", "quadrupole_coupling_size_MHz": 14.7, "highest_NQR_line_MHz": 7.88}, "Cl3": {"Vzz_1e21_V_per_m2": 6.03, "asymmetry": 0.01, "Vzz_axis": "towards a neighbouring Ag", "isotope": "35Cl", "quadrupole_coupling_size_MHz": 11.9, "highest_NQR_line_MHz": 5.95}}}, "ground_state": {"method": "r²SCAN+rVV10", "program": "dft", "energy_above_hull_meV_per_atom": 21, "magnetic_order": "none"}, "notes_on_the_results": {"notes": ["By Löwdin's projections, Cl1's p orbital along the axis of Vzz holds 1.92 electrons, and the two across it 1.93 each on average; Cl2's p orbital along the axis of Vzz holds 1.80 electrons, and the two across it 1.90 each on average; Cl3's p orbital along the axis of Vzz holds 1.85 electrons, and the two across it 1.90 each on average. These counts move charge from anions to cations, so they compare only between sites with like neighbours, and to about 0.03 electron. In our tests an imbalance of under 0.2 electron followed the gradient poorly."]}, "run_times": {"this_property": ["r²SCAN+rVV10 single point with electric field gradients (16 atoms, 80 k-points): 11 s on 16 vCPUs (Intel Xeon).", "r²SCAN+rVV10 single point (16 atoms, 80 k-points): 10 s on 16 vCPUs (AMD EPYC).", "Together these used 5.6 vCPU-minutes."]}}